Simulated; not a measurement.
{"formula": "Ba3Rh4Ge4", "space_group": "I-43m", "property": "electric field gradients and quadrupole couplings", "method": {"name": "r²SCAN", "program": "dft", "known_error": "In our tests on 74 crystals, 83 quadrupole couplings of various elements lay typically 10% from the measured ones, and within 25% four times in five, though small ones can be far off."}, "notes": ["The gradients are for atoms at rest. Vzz is the tensor's principal value of largest size. A coupling is the size of eQVzz/h, for the isotope's tabulated quadrupole moment Q (Stone, IAEA, INDC(NDS)-0833, 2021)."], "caution": "Some of these results are doubtful; see the notes after them.", "structure": {"cell": {"a": 7.877}, "sites": [["Ba", "6b", 0, 0.5, 0.5], ["Rh", "8c", 0.1302, 0.1302, 0.1302], ["Ge", "8c", 0.3145, 0.3145, 0.3145]], "relaxed_in": "r²SCAN", "starting_structure": "a calculated one from the Alexandria database"}, "values": {"sites": {"Ba": {"Vzz_1e21_V_per_m2": -27.7, "asymmetry": 0.0, "Vzz_axis": "along ⟨100⟩", "isotope": "137Ba", "quadrupole_coupling_size_MHz": 158, "highest_NQR_line_MHz": 78.9}, "Rh": {"Vzz_1e21_V_per_m2": -1.43, "asymmetry": 0.0}, "Ge": {"Vzz_1e21_V_per_m2": -7.74, "asymmetry": 0.0, "isotope": "73Ge", "quadrupole_coupling_size_MHz": 36.7, "highest_NQR_line_MHz": 6.11}}}, "ground_state": {"method": "r²SCAN", "program": "dft", "energy_above_hull_meV_per_atom": 98, "magnetic_order": "none"}, "notes_on_the_results": {"notes": ["Among the atoms of Ba, Vzz lies along 3 different directions.", "At Rh and Ge, a coarser mesh of k-points may change the gradient by up to a quarter, or by 0.04 × 10²¹ V/m² where it is small."]}, "run_times": {"this_property": ["r²SCAN single point with electric field gradients, 2 runs (11 atoms): 39 s (10×10×10 k-mesh) and 42 s (8×8×8 k-mesh) on 4 vCPUs (Intel Xeon)."]}}